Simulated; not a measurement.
{"material": "amorphous La₆₇Mg₂₃Hf₁₀ oxide", "nominal_atomic_percent": {"Hf": 4.11, "La": 27.52, "Mg": 9.45, "O": 58.93}, "how_its_cells_were_made": "The learned potential PET-MAD-S 1.6 cooled 6 melts of about 102 atoms (starting temperature 3300 to 3800 K) at 72 to 83 K/ps, with its pressure corrected to DFT's, to 45% of their starting temperature, and then to 300 K in a few ps. VASP, in r²SCAN+rVV10 without spin, then relaxed each glass's atoms and volume at 0 K. Springs kept the hot anions from pairing. So fast a quench leaves more disorder than a real glass has, and the composition may really crystallise or unmix.", "cell": "Number 3 of 6. One cell's values scatter about the glass's.", "atoms_in_the_cell": {"Hf": 4, "La": 28, "Mg": 10, "O": 60}, "structure": {"method": "A learned potential's quench, last relaxed in r²SCAN+rVV10 by our DFT code.", "cubic_cell_side_angstrom": 11.752, "positions_angstrom": {"Hf": [[5.88, 8.32, 5.65], [5.99, 10.9, 2.89], [9.55, 6.32, 7.37], [7.56, 2.59, 3.39]], "La": [[4.76, 1.87, 0.41], [7.15, 4.16, 10.39], [3.51, 10.85, 5.54], [9.74, 7.0, 10.77], [3.59, 7.51, 2.79], [4.11, 5.91, 11.25], [2.2, 0.97, 2.49], [1.0, 4.08, 0.13], [0.87, 9.97, 0.04], [0.7, 4.92, 8.45], [4.52, 2.7, 4.78], [4.68, 9.94, 11.58], [7.32, 7.51, 1.68], [3.83, 3.35, 8.49], [11.47, 4.51, 4.87], [3.24, 5.88, 5.8], [6.56, 0.66, 8.96], [9.13, 8.33, 4.64], [8.64, 2.8, 6.7], [0.53, 8.2, 6.05], [9.71, 10.83, 7.53], [9.57, 4.51, 1.75], [3.39, 8.41, 8.52], [9.52, 11.48, 2.94], [0.15, 7.05, 2.27], [6.89, 8.55, 9.07], [1.2, 1.68, 6.27], [2.64, 0.02, 9.36]], "Mg": [[5.51, 4.61, 2.15], [11.56, 1.61, 9.33], [0.76, 10.2, 3.25], [7.84, 0.97, 0.54], [2.3, 4.34, 2.83], [9.01, 10.03, 11.22], [10.96, 0.84, 0.16], [6.24, 5.37, 7.6], [7.16, 5.25, 4.68], [7.47, 11.11, 5.52]], "O": [[2.22, 10.15, 7.43], [2.33, 5.99, 1.41], [2.65, 2.95, 1.36], [2.56, 9.44, 10.37], [6.19, 11.67, 1.02], [0.11, 11.63, 1.88], [1.5, 11.43, 4.56], [4.26, 0.21, 3.42], [5.06, 10.45, 9.1], [7.87, 9.76, 2.87], [11.13, 2.6, 11.04], [5.28, 5.08, 9.33], [1.79, 8.99, 2.09], [10.16, 8.46, 7.04], [4.06, 4.9, 3.68], [4.73, 4.36, 6.58], [0.19, 4.47, 2.59], [5.36, 4.09, 0.2], [6.69, 7.18, 4.3], [10.94, 6.51, 8.85], [5.36, 7.29, 7.29], [8.77, 2.13, 1.82], [5.26, 6.5, 1.53], [7.0, 1.88, 10.9], [9.35, 11.57, 0.52], [5.67, 2.61, 2.63], [1.88, 6.86, 7.5], [11.3, 8.92, 3.94], [5.77, 10.28, 4.93], [0.26, 11.75, 10.38], [2.4, 4.69, 10.06], [10.36, 4.42, 7.25], [1.58, 4.13, 6.48], [2.04, 2.68, 4.15], [1.44, 6.49, 4.34], [4.9, 7.93, 10.36], [7.4, 4.66, 2.84], [7.83, 0.51, 7.02], [8.26, 5.6, 0.19], [7.71, 8.57, 11.35], [10.82, 1.21, 7.52], [10.63, 8.92, 11.69], [9.51, 6.8, 2.68], [5.13, 9.27, 2.08], [3.1, 11.73, 0.21], [4.39, 1.55, 9.76], [10.59, 6.51, 5.53], [11.19, 5.77, 0.3], [9.4, 10.73, 5.16], [3.82, 8.33, 5.21], [7.88, 5.57, 6.41], [8.32, 10.57, 9.41], [7.02, 3.09, 8.29], [1.58, 2.12, 8.62], [6.81, 3.23, 5.15], [7.37, 0.56, 3.83], [8.13, 6.5, 8.9], [3.51, 1.28, 6.57], [7.44, 9.17, 6.59], [9.46, 3.17, 4.35]]}}, "density": {"method": "The volume that VASP's r²SCAN+rVV10 gave after the learned potential's quench.", "known_error": "It was 4% from the measured density (root mean square) in 45 oxide glasses and dense films.", "g_per_cm3": 5.94}, "thermal_conductivity": {"method": "Calculated by the harmonic theory of Allen and Feldman, in r²SCAN+rVV10 without spin, by our plane-wave PAW DFT code. That relaxed the cell's atoms again at its volume, to 0.003 eV/Å, and found its force constants by perturbation theory, at 500 eV and Γ. They were interpolated to 4×4×4 wavevectors, with the long-ranged forces of the Born charges. A mode's diffusivity sums its couplings to the others by the heat flux, and we gave that sum's delta function a Gaussian's standard deviation of 0.88 meV, which is four spacings of the lower half of the modes. The modes have Bose–Einstein statistics, and the structure is frozen at every temperature. Anharmonicity, the long free paths of sound waves, any electrons' heat and a film's interfaces are left out.", "known_error": "It usually reads low, and it failed its check on films. For about 55 bulk oxide glasses at room temperature, it gave a median 0.8 of the measured value, and 0.65 to 1.1 for eight in ten. About a quarter of those were measured as diffusivities, which we multiplied by our own heat capacities. For 19 oxide and nitride films the median was 0.8 too, but that range was 0.5 to 1.6, and it predicted the changes between one laboratory's films no better than assuming none. In–Zn and In–Ga–Zn oxides read 0.45 to 0.75, and no oxide of Hf or Zr could be checked. Other temperatures are nearly unchecked, and the cold values can be much lower still, as Si₃N₄'s was at 100 K.", "at_300_k_w_per_m_k": 0.735, "along_x_y_and_z_at_300_k_w_per_m_k": [0.724, 0.723, 0.757], "by_temperature_w_per_m_k": {"100 K": 0.399, "150 K": 0.54, "200 K": 0.633, "250 K": 0.694, "300 K": 0.735, "400 K": 0.782, "500 K": 0.806, "600 K": 0.821}}, "dielectric_response": {"method": "Perturbation theory in r²SCAN+rVV10 by our DFT code, on a shifted 2×2×2 mesh, with the ions' part from the harmonic modes at Γ. One soft mode can dominate that part in a cell.", "known_error": "These weren't themselves checked against measurements. In 356 oxide cells both constants were a median 2% above those of a method in VASP, whose static constant erred by about 25% against measured oxides. That one was 1.6 to 1.8 times too high for five of nine films with much La or Zr, and only 0.4 to 0.6 of the four highest measured constants, those of Nb₂O₅, SrTa₂O₆, LaLuO₃ and a bismuth borate.", "electronic_dielectric_constant": 4.02, "static_dielectric_constant": 20.4, "mean_born_charges_e": {"Hf": 4.54, "La": 3.99, "Mg": 1.99, "O": -2.5}}, "run_times": ["r²SCAN+rVV10 relaxation, perturbation theory with a field and Allen–Feldman sums in our DFT code (102 atoms): 834 s on 16 vCPUs (AMD EPYC)."]}